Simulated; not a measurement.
{"formula": "KLuP2O7", "space_group": "P2_1/c", "property": "orbital make-up of the electronic states", "method": {"name": "r²SCAN, with Löwdin's projections of the states", "program": "our DFT code", "known_error": "In our tests on 61 crystals, our DFT code and VASP agreed within 0.05 eV on a centre and 1 point on a share nine times in ten, but another choice of orbitals often changes a share by 10 to 60% of itself, and typically moves a centre by 0.1 eV, or by 0.3 for an early metal's d and 0.7 for a metal's p."}, "notes": ["Our DFT code projects the states on free atoms' orbitals, made orthogonal by Löwdin's method, and our own script averages over energy, so counts and shares are approximate.", "A shell's centre is the mean energy of the middle 80% of its filled states, over all its element's atoms, and its marks are the means around their 10% and 90% points. Its count includes its share of the bonds, so a formally empty shell has one too.", "What a shell has below the lowest energy that is counted, as in the 2s bands of N, O and F, is left out, so its count can be short.", "Energies are from the valence-band top, and states are counted down to −12 eV, or −17 for K 3p. A shell may have gaps between its marks, so its centre is a mean and needn't be a level. Weight in a distant band can pull a mark far out, and the centre too.", "The shares of the highest filled and the lowest empty state are means over any states that are degenerate with them. Those within 0.3 eV can differ, since a flatter band nearby can outweigh that state.", "The d shell of Lu is wide enough to take in part of the neighbours' states, so its weight in the filled states can be too high.", "r²SCAN puts Lu's filled 4f levels too high, so their centre is too shallow, and their share of the highest filled states can be too high.", "These states are calculated without spin–orbit coupling, which would split Lu 4f.", "The remaining notes are on the crystal's structure and ground state.", "The gap in r²SCAN is typically 20 to 30% too narrow, by our tests."], "caution": "Some of these results are doubtful; see the notes after them.", "values": {"filled_shells": {"K 3p": {"electrons_per_atom": 6.0, "centre_eV": -11.28, "lower_mark_eV": -11.3, "upper_mark_eV": -11.2}, "Lu 5d": {"electrons_per_atom": 1.2, "centre_eV": -3.43, "lower_mark_eV": -6.3, "upper_mark_eV": -0.9}, "Lu 4f": {"electrons_per_atom": 14.0, "centre_eV": -1.28, "lower_mark_eV": -1.8, "upper_mark_eV": -0.8}, "P 3p": {"electrons_per_atom": 1.1, "centre_eV": -5.01, "lower_mark_eV": -8.2, "upper_mark_eV": -2.3}, "O 2p": {"electrons_per_atom": 5.0, "centre_eV": -2.61, "lower_mark_eV": -6.1, "upper_mark_eV": -0.4}}, "shares_within_0.3_eV_of_the_valence_band_top_percent": {"O 2p": 90, "Lu 4f": 8, "Lu 5d": 1, "the rest": 1}, "shares_within_0.3_eV_of_the_conduction_band_bottom_percent": {"O 2p": 2, "Lu 5d": 1, "P 3p": 1, "the rest": 96}, "shares_of_the_highest_filled_state_percent": {"O 2p": 95, "Lu 4f": 4, "the rest": 1}, "shares_of_the_lowest_empty_state_percent": {"Lu 5d": 1, "O 2p": 1, "the rest": 98}}, "structure": {"cell": {"a": 7.559, "b": 10.808, "c": 8.566, "beta": 107.11}, "sites": [["K", "4e", 0.1727, 0.179, 0.0682], ["Lu", "4e", 0.2329, 0.5961, 0.2538], ["P", "4e", 0.1298, 0.6022, 0.815], ["P", "4e", 0.4441, 0.6428, 0.6934], ["O", "4e", 0.0116, -0.0004, 0.2122], ["O", "4e", 0.0708, 0.7294, 0.7404], ["O", "4e", 0.1337, 0.5965, 0.9913], ["O", "4e", 0.3384, 0.5764, 0.8104], ["O", "4e", 0.3306, 0.6141, 0.52], ["O", "4e", 0.3653, 0.0841, 0.7601], ["O", "4e", 0.4584, 0.7205, 0.2371]], "relaxed_in": "r²SCAN", "starting_structure": "a calculated one from the Materials Project"}, "ground_state": {"method": "r²SCAN", "program": "our DFT code", "energy_above_hull_meV_per_atom": 0, "magnetic_order": "none"}, "notes_on_the_results": {"notes": ["The highest energy at which K 3p holds most of the states is −11.22 eV, and the next band begins 1.70 eV above that.", "The rest of the states lies in shells that aren't named, such as most elements' outer s, or in no orbital, as between the atoms. At the conduction-band bottom it is so large that the named shells are a poor description. Most metals' empty p shells aren't projected on, so their neighbours' counts and shares take in part of that weight."]}, "run_times": {"this_property": ["Our DFT code, r²SCAN single point with density of states (44 atoms, 36 k-points, 280-point k-mesh for the density of states): 1.9 min on 16 vCPUs (AMD EPYC)."]}}